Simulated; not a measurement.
{"material": "amorphous SiO₂/largely crystalline HfO₂ with an oxide layer of 75% Sn and 25% Lu", "family": "dipole layers between amorphous silica and largely crystalline hafnia", "design": {"dopant": "Lu", "codopant": "Sn", "share": 75}, "added_cations_1e14_per_cm2": {"Lu": 1.81, "Sn": 5.44}, "method": "Learned potentials made this structure. NEP89 quenched the two films, and PET-MAD relaxed them, and then, with every mass set to 25 u, melted the middle of the stack at 5000 K, held it at 3200 K for 4.5 ps, cooled it to 1400 K in 9 ps and then to 100 K, and relaxed it. r²SCAN at 500 eV (PAW, Γ point, dipole correction) then relaxed it for up to 12 steps, towards 0.12 eV/Å. Atoms tagged 0 stayed where the potentials put them, and those tagged 2 moved as one body. The undoped stacks' and crystalline oxides' values were calculated beforehand in the DFT code, with the same PAW files. A threshold shift is the vacuum step of a blank, which is the same stack with a layer of HfO₂, less this stack's.", "check_against_measurements": "This method missed its check: for six elements, differences between mean shifts were 0.32 V off, where 0.25 was allowed and predicting no change gives 0.44. That supports a large change's direction, and not its size. The other quantities are unchecked. No measured shift was compared for Lu. No measured shift was compared for Sn.", "limits": "There is no silicon channel, gate metal or fixed charge, and the layer was put at the interface by hand. The potentials have no explicit long-range electrostatics. PET-MAD's energies favour large dipoles more than r²SCAN's do, so it probably exaggerates differences between layers. The slab's free faces can set its gap. The melt's height is fixed by an assumed volume for each oxide, which the added thickness mostly repeats.", "note": "This is one small glass. Its step scatters from glass to glass by 0.6 to 1.2 V, depending on the layer, so only the mean of many is a prediction. A state's shares are as the DFT code divides it among the atoms, and another division would give other shares.", "zero_of_the_shifts": "The blank only adds HfO₂ to HfO₂, which should shift nothing, yet its vacuum step lies 0.26 ± 0.05 V from that of the stack with no layer, for an unknown cause. So the zero of these shifts is unsure by about that much, and those from the blank were mostly more negative than the measured ones. This layer's mean shift is negative from the blank and positive from the stack with no layer, so the calculation doesn't show which way it moves a threshold.", "threshold_shift_of_all_cells_V": {"mean": -0.09, "standard_error": 0.071, "cells": 122, "mean_from_the_stack_with_no_layer": 0.162}, "r2SCAN": {"vacuum_step_hafnia_less_silica_eV": -0.935, "slab_gap_eV": 1.494, "highest_filled_state_shares": {"Si": 0.0, "O": 0.93, "Hf": 0.04, "Lu": 0.03, "Sn": 0.0}, "lowest_empty_state_shares": {"Si": 0.03, "O": 0.58, "Hf": 0.02, "Lu": 0.0, "Sn": 0.38}, "threshold_shift_V": -0.483, "largest_force_left_eV_per_angstrom": 0.51, "dopants": {"Lu": {"effective_coordination_number": 6.12, "oxygen_bond_angstrom": 2.266, "share_of_its_oxygens_on_Si": 0.08, "share_of_its_oxygens_on_Hf": 0.92}, "Sn": {"effective_coordination_number": 4.67, "oxygen_bond_angstrom": 2.023, "share_of_its_oxygens_on_Si": 0.46, "share_of_its_oxygens_on_Hf": 0.58}}, "Si_O_Si_bridges": 42, "oxygens_on_one_Si": 12, "O_O_bonds": 0}, "structure_from_the_learned_potentials": {"cell_angstrom": [10.5, 10.5, 29.0], "elements": "Si O O Si Si Si Si O O Si Si O Si O O O O O O Si O O Si O O O O Si O Si O Si O O O O O O Si O O O Si O Si O Si Si O Si O Si Si O O Si O O O O O O O Si O Si O O O O O O O O O Hf Hf Hf O O O Hf O Hf O Hf O Hf Hf Hf O O O Hf O O Hf Hf O O Hf Hf O O O Hf O O Hf O O Hf O O O O O Hf Hf O O Hf O O Hf O O Hf Hf O O O O O O O O O O O Hf O O O O O O O O Lu Sn Sn Lu Sn O O O Sn Sn O O O O O O Sn O", "tags": "00011000001101010111011001100101111101110100111110001101111001001010101012121222221222212211211211212121112211121121212211221222211121121121112211111111111111111111111", "positions_angstrom": [[0.76, 0.581, 5.823], [4.452, 4.374, 7.989], [8.65, 3.185, 6.712], [2.335, 3.563, 11.596], [10.114, 4.7, 10.442], [4.683, 7.5, 6.523], [5.706, 1.906, 5.916], [0.191, 9.733, 6.53], [2.17, 0.05, 5.171], [8.631, 1.666, 6.123], [6.224, 7.029, 10.527], [4.672, 6.813, 10.128], [9.533, 9.768, 7.672], [1.282, 7.258, 12.833], [4.379, 6.017, 5.91], [0.848, 3.746, 10.962], [1.183, 1.844, 6.748], [2.767, 2.018, 11.854], [8.862, 4.464, 11.422], [10.215, 1.151, 13.235], [5.341, 3.475, 5.651], [5.673, 10.137, 9.276], [5.521, 3.639, 15.771], [3.704, 10.429, 7.426], [3.813, 7.754, 7.878], [4.291, 10.307, 11.506], [0.152, 6.229, 10.559], [9.352, 4.511, 7.316], [2.787, 3.875, 6.012], [3.149, 4.71, 14.356], [4.206, 8.718, 5.532], [7.629, 4.893, 12.403], [10.14, 10.144, 9.116], [8.199, 5.719, 13.665], [0.934, 2.047, 13.788], [1.877, 0.038, 10.385], [7.197, 1.58, 5.373], [6.334, 8.516, 11.19], [3.199, 4.378, 9.022], [6.655, 5.906, 11.57], [8.646, 0.603, 7.366], [3.486, 4.099, 10.565], [1.56, 3.396, 6.96], [2.054, 3.38, 8.505], [3.322, 7.146, 9.31], [9.636, 4.768, 16.068], [0.962, 7.449, 11.27], [3.186, 0.822, 10.87], [2.274, 7.846, 10.321], [7.62, 7.162, 7.671], [9.89, 1.242, 5.13], [4.726, 0.668, 8.456], [5.807, 10.02, 10.916], [3.451, 6.269, 14.632], [8.622, 8.436, 7.668], [0.302, 10.224, 10.576], [7.155, 6.893, 9.195], [3.888, 1.485, 9.555], [7.651, 8.277, 19.33], [9.582, 4.357, 8.912], [0.354, 4.46, 6.681], [0.031, 8.777, 11.212], [4.675, 0.869, 5.196], [4.265, 4.461, 6.365], [10.256, 0.825, 11.631], [3.661, 10.243, 5.801], [2.517, 5.824, 8.864], [8.454, 5.859, 7.087], [2.51, 4.449, 12.918], [5.608, 1.663, 7.533], [5.502, 2.139, 16.398], [6.298, 7.531, 6.784], [2.14, 2.773, 17.692], [6.5, 1.46, 23.868], [3.072, 0.696, 15.221], [5.062, 1.459, 22.342], [6.057, 1.478, 18.552], [10.318, 4.954, 22.338], [6.174, 10.208, 22.055], [8.945, 4.953, 23.806], [3.649, 6.714, 21.862], [10.312, 1.458, 22.339], [4.9, 1.283, 20.257], [5.06, 8.46, 22.348], [3.647, 10.212, 21.86], [7.648, 10.207, 23.44], [8.907, 3.199, 21.854], [8.96, 6.589, 19.629], [7.65, 6.706, 23.44], [7.651, 3.204, 23.438], [0.691, 8.767, 16.069], [5.224, 6.85, 18.232], [3.689, 8.464, 23.82], [1.032, 8.398, 18.106], [7.739, 6.181, 17.779], [8.9, 6.709, 21.855], [3.468, 10.185, 19.682], [8.629, 10.016, 19.719], [1.248, 8.459, 23.867], [10.054, 4.884, 20.242], [2.398, 6.709, 23.444], [8.775, 3.222, 19.791], [6.183, 3.207, 22.047], [10.027, 8.451, 20.2], [8.243, 1.095, 15.953], [3.354, 3.24, 19.732], [0.934, 3.206, 22.047], [6.506, 4.955, 23.868], [0.84, 1.369, 18.527], [7.629, 1.325, 19.843], [6.288, 6.902, 15.705], [2.399, 3.206, 23.441], [4.862, 8.79, 16.384], [5.011, 3.229, 18.668], [0.927, 6.708, 22.054], [2.229, 8.45, 19.72], [0.925, 10.21, 22.054], [6.106, 4.972, 18.656], [2.395, 10.21, 23.444], [8.941, 8.458, 23.81], [9.863, 10.071, 18.094], [8.808, 2.9, 16.49], [3.69, 1.459, 23.816], [3.656, 3.205, 21.858], [6.759, 8.214, 17.42], [6.175, 6.709, 22.056], [1.254, 4.956, 23.867], [10.312, 8.459, 22.34], [5.067, 4.956, 22.343], [1.941, 10.267, 18.123], [7.482, 3.18, 18.064], [4.424, 0.378, 17.97], [8.897, 10.209, 21.853], [8.395, 8.274, 16.133], [0.174, 1.476, 16.416], [6.501, 8.458, 23.87], [10.098, 1.421, 20.18], [2.302, 1.514, 19.983], [1.248, 1.462, 23.868], [6.91, 10.21, 17.734], [9.447, 10.005, 16.014], [7.582, 4.941, 20.014], [3.694, 4.957, 23.812], [8.941, 1.453, 23.813], [4.839, 5.053, 20.26], [10.038, 3.161, 18.186], [6.825, 0.628, 11.482], [4.748, 8.647, 20.24], [6.718, 3.564, 12.694], [1.087, 4.913, 17.599], [4.842, 0.245, 15.932], [8.056, 5.965, 15.626], [3.555, 6.816, 19.697], [6.952, 1.668, 13.147], [2.331, 4.88, 19.363], [10.192, 10.208, 14.064], [7.122, 3.945, 15.544], [1.66, 8.866, 14.164], [4.313, 6.799, 16.334], [4.97, 4.806, 16.76], [10.429, 6.676, 18.234], [2.53, 6.897, 17.416], [5.921, 0.41, 14.237], [8.853, 1.976, 13.523], [2.088, 4.181, 15.507], [1.857, 2.162, 15.59], [4.492, 3.747, 14.5]]}, "structure_after_r2SCAN": {"cell_angstrom": [10.5, 10.5, 29.0], "elements": "Si O O Si Si Si Si O O Si Si O Si O O O O O O Si O O Si O O O O Si O Si O Si O O O O O O Si O O O Si O Si O Si Si O Si O Si Si O O Si O O O O O O O Si O Si O O O O O O O O O Hf Hf Hf O O O Hf O Hf O Hf O Hf Hf Hf O O O Hf O O Hf Hf O O Hf Hf O O O Hf O O Hf O O Hf O O O O O Hf Hf O O Hf O O Hf O O Hf Hf O O O O O O O O O O O Hf O O O O O O O O Lu Sn Sn Lu Sn O O O Sn Sn O O O O O O Sn O", "tags": "00011000001101010111011001100101111101110100111110001101111001001010101012121222221222212211211211212121112211121121212211221222211121121121112211111111111111111111111", "positions_angstrom": [[0.76, 0.581, 5.823], [4.452, 4.374, 7.989], [8.65, 3.185, 6.712], [2.238, 3.406, 11.502], [10.134, 4.567, 10.443], [4.683, 7.5, 6.523], [5.706, 1.906, 5.916], [0.191, 9.733, 6.53], [2.17, 0.05, 5.171], [8.631, 1.666, 6.123], [6.213, 6.934, 10.503], [4.664, 6.694, 10.098], [9.533, 9.768, 7.672], [1.61, 7.491, 12.824], [4.379, 6.017, 5.91], [0.768, 3.45, 10.82], [1.183, 1.844, 6.748], [2.797, 1.932, 11.87], [8.864, 4.344, 11.39], [9.932, 0.715, 13.255], [5.341, 3.475, 5.651], [5.681, 10.146, 9.285], [5.105, 2.965, 15.597], [3.704, 10.429, 7.426], [3.813, 7.754, 7.878], [4.196, 10.14, 11.436], [0.348, 6.018, 10.806], [9.352, 4.511, 7.316], [2.787, 3.875, 6.012], [2.788, 4.228, 14.302], [4.206, 8.718, 5.532], [7.555, 4.67, 12.293], [10.127, 10.087, 9.121], [8.089, 5.35, 13.657], [0.797, 1.467, 13.656], [1.711, -0.005, 10.588], [7.197, 1.58, 5.373], [6.281, 8.417, 11.171], [3.195, 4.372, 9.017], [6.655, 5.785, 11.517], [8.646, 0.603, 7.366], [3.406, 4.072, 10.577], [1.56, 3.396, 6.96], [2.054, 3.38, 8.505], [3.343, 7.104, 9.277], [9.278, 3.993, 15.941], [1.062, 7.401, 11.256], [3.117, 0.711, 10.87], [2.299, 7.838, 10.274], [7.62, 7.162, 7.671], [9.89, 1.242, 5.13], [4.726, 0.668, 8.456], [5.753, 9.926, 10.919], [3.111, 5.757, 14.658], [8.622, 8.436, 7.668], [0.158, 10.086, 10.613], [7.16, 6.858, 9.188], [3.782, 1.389, 9.548], [7.435, 7.401, 19.358], [9.582, 4.357, 8.912], [0.354, 4.46, 6.681], [-0.034, 8.58, 11.168], [4.675, 0.869, 5.196], [4.265, 4.461, 6.365], [9.858, 0.54, 11.654], [3.661, 10.243, 5.801], [2.498, 5.81, 8.838], [8.454, 5.859, 7.087], [2.124, 4.249, 12.857], [5.608, 1.663, 7.533], [4.836, 1.489, 16.198], [6.298, 7.531, 6.784], [1.936, 1.905, 17.392], [6.31, 0.698, 23.729], [2.558, -0.346, 14.965], [4.871, 0.696, 22.203], [5.882, 0.731, 18.445], [10.127, 4.192, 22.199], [5.984, 9.445, 21.916], [8.754, 4.191, 23.667], [3.458, 5.952, 21.724], [10.122, 0.696, 22.2], [4.688, 0.524, 20.096], [4.869, 7.698, 22.209], [3.456, 9.45, 21.72], [7.457, 9.445, 23.301], [8.716, 2.436, 21.716], [8.761, 5.796, 19.533], [7.46, 5.944, 23.301], [7.46, 2.441, 23.299], [0.416, 8.12, 15.959], [5.011, 6.111, 18.154], [3.498, 7.702, 23.681], [0.759, 7.698, 18.197], [7.507, 5.43, 17.673], [8.71, 5.946, 21.716], [3.298, 9.422, 19.553], [8.339, 9.276, 19.618], [1.058, 7.697, 23.728], [9.885, 4.109, 20.066], [2.207, 5.946, 23.305], [8.58, 2.457, 19.65], [5.993, 2.445, 21.908], [9.852, 7.708, 19.989], [7.739, 0.286, 16.018], [3.211, 2.494, 19.661], [0.743, 2.444, 21.908], [6.315, 4.192, 23.729], [0.625, 0.602, 18.399], [7.405, 0.668, 19.787], [6.032, 6.159, 15.661], [2.209, 2.444, 23.302], [4.722, 8.124, 16.18], [4.824, 2.462, 18.529], [0.736, 5.946, 21.915], [1.991, 7.727, 19.723], [0.734, 9.447, 21.914], [5.891, 4.195, 18.54], [2.205, 9.447, 23.305], [8.75, 7.696, 23.671], [9.66, 9.375, 18.002], [8.557, 2.12, 16.3], [3.5, 0.697, 23.677], [3.465, 2.443, 21.72], [6.534, 7.44, 17.49], [5.985, 5.947, 21.917], [1.063, 4.194, 23.728], [10.121, 7.697, 22.201], [4.876, 4.194, 22.204], [1.759, 9.49, 17.995], [7.248, 2.434, 17.866], [4.323, -0.418, 17.777], [8.706, 9.447, 21.714], [8.124, 7.572, 16.147], [-0.17, 0.733, 16.193], [6.31, 7.695, 23.731], [9.89, 0.662, 20.03], [2.096, 0.809, 19.78], [1.057, 0.7, 23.73], [6.897, 9.384, 18.008], [9.055, 9.333, 16.045], [7.378, 4.153, 19.875], [3.503, 4.195, 23.673], [8.75, 0.691, 23.674], [4.611, 4.284, 20.117], [9.829, 2.38, 18.003], [6.732, 0.512, 11.584], [4.552, 7.909, 20.038], [6.666, 3.315, 12.46], [0.805, 4.204, 17.52], [4.543, -0.451, 15.718], [7.794, 5.285, 15.576], [3.316, 6.059, 19.58], [6.694, 1.519, 13.272], [2.139, 4.055, 19.158], [9.991, 9.689, 13.985], [6.722, 3.044, 15.226], [1.253, 8.702, 14.316], [4.077, 6.151, 16.302], [4.699, 4.119, 16.65], [10.181, 5.943, 18.063], [2.315, 6.252, 17.41], [5.559, 0.062, 14.05], [8.643, 1.51, 13.852], [1.753, 3.573, 15.404], [1.568, 1.511, 15.475], [4.114, 3.229, 14.311]]}, "run_times": ["melt and quench of 2 cells with the learned potential PET-MAD, 64 runs (167 atoms): 2,305 to 6,877 s each on 4 vCPUs (AMD EPYC, Intel Xeon).", "r²SCAN relaxation, 128 runs (167 atoms): 154 to 1,148 s each on 16 vCPUs (AMD EPYC, Intel Xeon).", "HSE06 single point, 4 runs (167 atoms): 559 to 958 s each on 16 vCPUs (AMD EPYC, Intel Xeon)."]}